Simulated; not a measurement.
{"formula": "CaGeO3", "space_group": "P-1", "property": "point defect", "of": {"defect": "interstitial Ge"}, "method": {"name": "DD-RSH-CAM supercell at one k-point, with the atoms relaxed from where r²SCAN left them after a search in PBEsol, and corrected for its size, with r²SCAN's changes of energy in a larger supercell of 150 atoms", "program": "VASP 6.6.1, with our DFT code for the band gap and the permittivities, and pydefect 0.10.1 for the correction", "known_error": "This sort of defect wasn't checked systematically, but donors' levels deeper than 0.1 eV were 0.4 eV from measured ones on average, and anion vacancies' 0.2 eV; those tests had no larger supercell and no relaxation in the hybrid."}, "notes": ["Charges from +4 to 0 were calculated, in a supercell of 60 atoms whose images lie 9.7 Å apart. There, at one mean-value k-point, away from Γ, VASP relaxed 91 defect structures with PBEsol, and then, with r²SCAN, the best at each charge that the defect held. A relaxation stops, often at its first step in the second functional, once it is predicted to gain under 4 meV more in the first or 8 meV in the second, and that gain is counted. One that runs out of steps may have up to 50 meV left. The size correction (after Kumagai and Oba) uses a static permittivity of 7.3 to 8.2 by axis.", "Each charge's spin was chosen at a k-point that splits degenerate levels, and in PBEsol unless another came close there, so a higher one may be the true one. Only its likeliest places were calculated, so a lower one may have been missed. Only the nearest neighbours are listed, so longer bonds may be left out.", "In our tests on nine oxides of Zn, Cd or main-group metals, DD-RSH-CAM's gap was always wider than the measured one, by 0.7 eV on average. So this gap may be too wide, and levels may lie nearer one edge or both than is given.", "The remaining notes are on the crystal's structure and ground state.", "A real form can lie above another if it is made at high pressure or temperature. DFT can also misrank two forms, as r²SCAN puts rutile above anatase, and hcp Co above bcc.", "The gap in r²SCAN is typically 20 to 30% too narrow, by our tests."], "caution": "Some of these results are doubtful; see the notes after them.", "values": {"host_band_gap_eV": 7.92, "stable_charges": [4, 2, 0], "further_charges_may_be_stable": true, "transition_levels": [{"charges": "+4/+2", "above_valence_band_eV": 3.15, "below_conduction_band_eV": 4.77}, {"charges": "+2/0", "above_valence_band_eV": 5.61, "below_conduction_band_eV": 2.31}]}, "structure": {"cell": {"a": 7.301, "b": 7.543, "c": 8.135, "alpha": 103.48, "beta": 94.69, "gamma": 90.11}, "sites": [["Ca", "2i", 0.0305, 0.2536, 0.0124], ["Ca", "2i", 0.2586, 0.9268, 0.7078], ["Ca", "2i", 0.2613, 0.426, 0.7084], ["Ge", "2i", 0.2221, 0.5558, 0.3223], ["Ge", "2i", 0.2251, 0.1063, 0.3184], ["Ge", "2i", 0.4466, 0.7738, 0.0945], ["O", "2i", 0.026, 0.5735, 0.192], ["O", "2i", 0.0278, 0.0239, 0.1883], ["O", "2i", 0.2252, 0.6373, 0.538], ["O", "2i", 0.2304, 0.1267, 0.5321], ["O", "2i", 0.2594, 0.3197, 0.2707], ["O", "2i", 0.2892, 0.7257, 0.9194], ["O", "2i", 0.3165, 0.2292, 0.904], ["O", "2i", 0.4186, 0.6296, 0.2387], ["O", "2i", 0.421, 0.9969, 0.2261]], "relaxed_in": "r²SCAN", "starting_structure": "a measured one from the Crystallography Open Database"}, "ground_state": {"method": "r²SCAN", "program": "our DFT code", "energy_above_hull_meV_per_atom": 12, "magnetic_order": "none"}, "notes_on_the_results": {"notes": ["VASP then relaxed the perfect cell and five of the defect's structures in DD-RSH-CAM, on the same lattice. The perfect cell's atoms moved by up to 0.06 Å, which gained 0.96 eV, and the defect's structures were given the same moves beforehand. The valence-band top is the perfect cell's highest level, moved by r²SCAN's step from its k-point to the true top. The gap of 7.92 eV is DD-RSH-CAM's by our DFT code on r²SCAN's structure, plus the 0.25 eV by which relaxing widened it at the cell's k-point. DD-RSH-CAM's share of exact exchange falls from 100% at short range to 34% at long range, which is the inverse of the crystal's electronic permittivity, and is half way between at 0.4 Å.", "With r²SCAN, VASP also relaxed the states that are stable or nearly so in a larger supercell, of 150 atoms whose images lie 12.3 Å apart, and corrected them likewise. That changed their energies by +0.42 eV at +4, +0.16 eV at +3, +0.03 eV at +2, +0.20 eV at +1 and +0.11 eV at 0. DD-RSH-CAM wasn't run in that cell, and its energies at those charges are given the same changes. A still larger cell might move a level by up to as much again, either way.", "As the Fermi level rises through the gap, the defect's charge goes from +4 to +2, then 0. (+4/+2) lies 3.15 eV above the valence-band top and 4.77 eV below the conduction-band bottom. It takes more than one electron at once (negative U), and there the charge +3 lies 0.27 eV higher. (+2/0) lies 5.61 eV above the valence-band top and 2.31 eV below the conduction-band bottom. It takes more than one electron at once (negative U), and there the charge +1 lies 0.64 eV higher. No negative state was found to be stable in the gap.", "Counting from the valence-band top, the study from r²SCAN's energies, in HSE06's gap of 5.4 eV, has (+4/+2) at 1.44 eV; (+2/0) at 3.84 eV. That puts (+4/+2) 3.98 eV and (+2/0) 1.58 eV below HSE06's conduction-band bottom.", "At a charge of +2, it has 3 O at 1.83 to 1.92 Å, and 4 O atoms have moved 0.8 to 0.9 Å off their sites. At a charge of 0, it has 3 O at 1.75 to 1.92 Å, and 2 O atoms have moved 1.1 to 1.3 Å off their sites. At a charge of +4, it has 5 O at 1.72 to 2.02 Å, and one Ge atom has moved 1.5 Å away from it.", "The defect's own relaxation in DD-RSH-CAM gained 0.48 eV at +4, 0.37 eV at +3, 0.32 eV at +2, 0.38 eV at +1 and 0.44 eV at 0.", "The following capture's numbers are only for information, and aren't settled, since one of its two states isn't counted as stable. At a charge of +4 the defect can capture an electron from the conduction-band bottom, which frees 4.50 eV. The atoms then rearrange, by 36.0 amu^½ Å in mass-weighted distance, and give 2.52 eV to phonons, so the emission peaks at 1.99 eV. Of that relaxation, 0.17 eV is the correction for the cell's size, mostly for the ions' polarisation beyond it. The motion and its forces are only those within the cell. An atom moves by 1.5 Å or more, so that distance is too long if a like site lies nearer. By the forces that set off that motion, the phonons' mean energy is 19 meV, and so the Huang–Rhys factor is 133. That makes the band 0.51 eV wide at half its height in the cold, and 0.87 eV at 300 K. The two states' parabolas cross 0.39 eV up, which is the classical barrier to capture without light. Any error in DD-RSH-CAM's gap passes into these energies. This capture is at the level (+4/+3), 3.42 eV above the valence-band top and 4.50 eV below the conduction-band bottom. That isn't among the levels above, since the state at a charge of +3 misses being stable by 0.27 eV where it comes nearest. In that state, with one unpaired electron and 61% of the atoms' spin on one Ge and one O, it has 3 O at 1.76 to 1.83 Å, and 5 O atoms have moved 0.8 to 0.9 Å off their sites.", "At a charge of +4, +2 and 0 at least one starting structure didn't settle, or rearranged the whole cell, and is left out. No run was made at a negative charge, since the search stops where PBEsol shows no level of the defect's own for more electrons, so such a state isn't ruled out.", "The remaining notes are on the crystal's structure and ground state.", "The crystal lies 12 meV per atom above another structure of this formula, one from the Materials Project in space group I4_1/a."]}, "run_times": {"this_property": ["Our DFT code, r²SCAN DFPT permittivity and Born charges with their ground state (30 atoms, 24 k-points, further k-points of its own for the field's response): 44 s on 16 vCPUs (AMD EPYC).", "Our DFT code, RPA@r²SCAN dielectric matrix at one q-point with its ground state (30 atoms, 2 k-points, 1,811 empty bands, 150 eV screening cutoff): 73 s on 16 vCPUs (AMD EPYC).", "Our DFT code, DD-RSH-CAM single point (30 atoms, 18 k-points): 4.7 min on 16 vCPUs (AMD EPYC).", "Our DFT code, DD-RSH-CAM's screened stand-in single point with band energies (30 atoms, 18 k-points, bands at 6 k-points): 7.3 min on 16 vCPUs (Intel Xeon).", "Our DFT code, r²SCAN single point (30 atoms, 24 k-points): 8 s on 16 vCPUs (AMD EPYC).", "Our DFT code, HSE06 single point with band energies (30 atoms, 18 k-points, bands at 6 k-points): 3.8 min on 16 vCPUs (AMD EPYC).", "Our DFT code, r²SCAN single point with band energies (30 atoms, 48 k-points, bands at 4 k-points): 12 s on 16 vCPUs (AMD EPYC).", "Our DFT code, r²SCAN DFPT Γ-point phonons, permittivity and Born charges with their ground state (30 atoms, 24 k-points, further k-points of its own for the field's response): 2.0 min on 16 vCPUs (AMD EPYC).", "pydefect, finite-size charge corrections, 77 runs: 1 to 3 s each on 4 vCPUs (AMD EPYC), summing to 2.1 min.", "Its runs, timed or not, include those on the perfect crystal, and the semilocal search for the defect's structures."]}}